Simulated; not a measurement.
{"formula": "Rb3Ti3O(PO4)3(P2O7)", "space_group": "Pca2_1", "property": "relaxed structure and ground state", "method": {"name": "r²SCANh", "program": "dft", "in_general": "The crystal is relaxed with density functional theory in a plane-wave PAW code, using r²SCANh, a hybrid of r²SCAN with a tenth of exact exchange, with spin. DFT starts from a learned potential's guess (PET-MAD or PET-OMat) where that lies near the starting structure, and from the starting structure too where the guess goes far. A few collinear magnetic orders are tried wherever a moment survives, and the relaxation keeps the starting symmetry unless such an order lowers it. All this is at 0 K, for perfectly ordered crystals, without zero-point energy, spin–orbit coupling, a Hubbard U or long-range dispersion forces. Here r²SCAN relaxes each crystal first and searches its magnetic orders. r²SCANh then relaxes it again on a coarser k-mesh, and its energy is corrected to the usual mesh by the change that r²SCAN shows between the two. That leaves an error of about 2 meV per atom in an insulator, and up to 20 in a metal. Where both functionals give a crystal no moments and a gap of over 0.15 eV, and r²SCAN shows that the coarser mesh displaces its structure, that is corrected in the same way."}, "structure": {"cell": {"a": 18.314, "b": 6.299, "c": 14.806}, "sites": [["Rb", "4a", 0.1489, 0.132, 0], ["Rb", "4a", 0.1534, 0.1291, 0.5536], ["Rb", "4a", 0.1761, 0.1512, 0.2784], ["Ti", "4a", 0.0445, 0.7439, 0.153], ["Ti", "4a", 0.0512, 0.7441, 0.3897], ["Ti", "4a", 0.1474, 0.7524, 0.7809], ["P", "4a", 0.0022, 0.2456, 0.4205], ["P", "4a", 0.01, 0.755, 0.6236], ["P", "4a", 0.1024, 0.2547, 0.7774], ["P", "4a", 0.2226, 0.6415, 0.1282], ["P", "4a", 0.2268, 0.6441, 0.437], ["O", "4a", 0.0166, 0.7588, 0.02], ["O", "4a", 0.0284, 0.759, 0.5237], ["O", "4a", 0.0358, 0.4409, 0.1468], ["O", "4a", 0.0393, 0.0561, 0.1481], ["O", "4a", 0.0483, 0.441, 0.3976], ["O", "4a", 0.0506, 0.0557, 0.3959], ["O", "4a", 0.0538, 0.2525, 0.8612], ["O", "4a", 0.0592, 0.2511, 0.6896], ["O", "4a", 0.0673, 0.7594, 0.863], ["O", "4a", 0.0704, 0.7483, 0.2698], ["O", "4a", 0.0816, 0.7618, 0.6782], ["O", "4a", 0.1477, 0.7472, 0.1174], ["O", "4a", 0.1507, 0.4528, 0.7794], ["O", "4a", 0.1544, 0.0643, 0.7803], ["O", "4a", 0.1554, 0.7549, 0.4126], ["O", "4a", 0.2116, 0.7593, 0.8873], ["O", "4a", 0.222, 0.4063, 0.1314], ["O", "4a", 0.2276, 0.4093, 0.4314], ["O", "4a", 0.2346, 0.7238, 0.54], ["O", "4a", 0.2354, 0.7555, 0.7034]], "relaxed_in": "r²SCANh", "starting_structure": "a measured one from the Crystallography Open Database", "before_relaxation": {"space_group": "Pca2_1", "cell": {"a": 18.281, "b": 6.293, "c": 14.773}, "sites": [["Rb", "4a", 0.1493, 0.1345, 0], ["Rb", "4a", 0.1544, 0.1315, 0.5541], ["Rb", "4a", 0.1751, 0.1556, 0.2783], ["Ti", "4a", 0.0444, 0.7429, 0.1531], ["Ti", "4a", 0.051, 0.7427, 0.3904], ["Ti", "4a", 0.1474, 0.7527, 0.7808], ["P", "4a", 0.0018, 0.246, 0.4208], ["P", "4a", 0.0098, 0.7555, 0.6241], ["P", "4a", 0.1029, 0.2556, 0.7772], ["P", "4a", 0.2228, 0.645, 0.1281], ["P", "4a", 0.2265, 0.6449, 0.4366], ["O", "4a", 0.0163, 0.7577, 0.0199], ["O", "4a", 0.0284, 0.7577, 0.5237], ["O", "4a", 0.0357, 0.4382, 0.1477], ["O", "4a", 0.0393, 0.0532, 0.1478], ["O", "4a", 0.0494, 0.4421, 0.396], ["O", "4a", 0.0506, 0.0568, 0.396], ["O", "4a", 0.054, 0.2557, 0.8624], ["O", "4a", 0.0594, 0.2524, 0.6902], ["O", "4a", 0.0672, 0.7606, 0.862], ["O", "4a", 0.071, 0.748, 0.269], ["O", "4a", 0.0819, 0.7624, 0.6776], ["O", "4a", 0.1481, 0.7482, 0.1167], ["O", "4a", 0.1518, 0.4552, 0.78], ["O", "4a", 0.1548, 0.0643, 0.7798], ["O", "4a", 0.1546, 0.7575, 0.4126], ["O", "4a", 0.2128, 0.7625, 0.887], ["O", "4a", 0.2221, 0.4075, 0.1323], ["O", "4a", 0.2277, 0.4116, 0.4312], ["O", "4a", 0.2347, 0.7253, 0.5399], ["O", "4a", 0.2357, 0.7586, 0.7039]]}}, "values": {"volume_Å3_per_atom": 13.77, "density_g_per_cm3": 3.4, "band_gap_eV": 4.03, "least_direct_gap_eV": 4.07, "magnetic_order": "none"}, "measured": ["The calculation began from the structure of COD 2010096 (Duhlev, Acta Crystallographica Section C, 1994, doi:10.1107/S010827019400079X)."], "notes_on_the_results": {"notes": ["Relaxed Rb₃Ti₃O(PO₄)₃(P₂O₇): space group Pca2_1, 124 atoms in the primitive cell, 13.77 Å³ per atom, 3.40 g/cm³", "Neighbours: Rb1 has 11 O at 2.80 to 3.44 Å [1 more O at 3.58 Å]. Rb2 has 10 O at 2.76 to 3.38 Å [2 more O at 3.57 to 3.59 Å]. Rb3 has 11 O at 2.83 to 3.59 Å [2 more O at 3.70 to 3.71 Å]. Ti1, Ti2 and Ti3 have 6 O at 1.79 to 2.04 Å [TiO₆ octahedron, uneven bonds, angles 85 to 95°]. P1, P2, P3, P4 and P5 have 4 O at 1.48 to 1.61 Å. O1, O2, O4, O6 and O15 have 1 P at 1.51 to 1.54 Å, 1 Ti at 1.94 to 2.04 Å (P–O–Ti 143 to 176°) and 2 Rb at 2.94 to 3.39 Å. O3, O9 and O13 have 1 P at 1.53 Å and 1 Ti at 1.89 to 1.92 Å (P–O–Ti 143 to 174°). O5, O11, O16 and O20 have 1 P at 1.53 to 1.54 Å, 1 Ti at 1.91 to 1.98 Å (P–O–Ti 145 to 160°) and 1 Rb at 3.10 to 3.45 Å. O7, O8 and O12 have 1 P at 1.52 to 1.53 Å, 1 Ti at 1.96 to 1.97 Å (P–O–Ti 137 to 146°) and 1 Rb at 2.76 to 2.98 Å. O10 has 2 Ti at 1.79 and 1.81 Å (153° apart) and 1 Rb at 3.19 Å. O14 has 1 P at 1.53 Å, 1 Ti at 1.97 Å (P–O–Ti 138°) and 3 Rb (1 at 3.15, 1 at 3.28 and 1 at 3.38 Å). O17 and O18 have 1 P at 1.48 Å and 3 Rb at 2.83 to 3.09 Å. O19 has 2 P at 1.61 Å (135° apart) and 2 Rb at 2.96 and 3.39 Å. The shortest Rb–P distance is 3.48 Å, Ti–Ti 3.51 Å, Rb–Rb 3.71 Å and Rb–Ti 3.81 Å.", "Formation energy: −2.789 eV per atom, from bcc Rb (space group Im-3m), hcp Ti (space group P6_3/mmc), black P (space group Cmce; measured enthalpies usually start from red P or else from white P, which lies higher) and O₂ molecules.", "Magnetism: no moments.", "r²SCAN had relaxed the crystal to 13.88 Å³ per atom.", "Band gap (r²SCANh): 4.03 eV, indirect, from Γ to a point near k = (0, 0.33, 0). The least direct gap is 4.07 eV, at Γ. On this structure r²SCAN's gap is 3.11 eV, and its least direct gap is 3.16 eV. Here k is in the reciprocal axes of the conventional cell."]}, "run_times": {"this_calculation": ["The learned potential PET-MAD, first guess at the structure, which DFT may not use (124 atoms): 45 s on 4 vCPUs (AMD EPYC).", "r²SCAN single point, 4 runs (124 atoms): from 17 s (3 k-points) to 2.9 min (30 k-points) on 16 vCPUs, summing to 6.4 min.", "r²SCAN relaxation (124 atoms, 6 k-points, 8 steps): 91 s on 16 vCPUs (Intel Xeon).", "r²SCANh relaxation (124 atoms, 3 k-points, 7 steps): 3.2 min on 32 vCPUs (AMD EPYC).", "r²SCAN single point with band energies, 2 runs (124 atoms, 6 k-points): 71 s (bands at 11 k-points) and 1.7 min (bands at 24 k-points) on 16 vCPUs (AMD EPYC).", "r²SCANh single point with band energies (124 atoms, 4 k-points, bands at 1 k-point): 3.4 min on 32 vCPUs (AMD EPYC).", "Together these used 6.5 vCPU-hours."]}}